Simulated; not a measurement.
{"formula": "LaBr3", "space_group": "P6_3/m", "property": "a U for most anions' p and metals' d shells, and the gap", "method": {"name": "ACBN0, starting from the crystal as relaxed in r²SCAN+rVV10", "program": "Octopus 16.4; Quantum ESPRESSO 7.5", "run_in": "PBEsol+U by ACBN0", "as_run": ["Octopus calculated a U, less its J, for each shell below, from its own orbitals and occupations by ACBN0, self-consistently in PBEsol, without spin or spin–orbit coupling and with no atom moved."], "in_general": "ACBN0 gives most anions' p shells and most metals' filled or filling d shells a U, from their Hartree–Fock energy, self-consistently in PBEsol without spin–orbit coupling. Its orbitals aren't orthogonalised, which can change gaps by 1 eV. A magnet starts from its ground state's order, and its orbitals' states aren't searched. On 67 crystals, four magnetic, our tests missed measured gaps by 0.5 eV on average, and by up to 2.4. Octopus calculates the U's and the bands, and Quantum ESPRESSO checks the gap with the same U's. Our own scripts read the gaps from them."}, "notes": ["Octopus calculated a U, less its J, for each shell below, from its own orbitals and occupations by ACBN0, self-consistently in PBEsol, without spin or spin–orbit coupling and with no atom moved.", "Hubbard U: Br 4p 5.73 eV. No other shell gets one. A state counts towards a U by its share on that shell, so the U is smaller, often by half, where the shell's band mixes with another.", "The band edges were sought on the k-mesh, and at the ground state's own edges and nearest valleys."], "values": {"band_gap_by_ACBN0_in_eV": null, "mean_U_of_the_most_electronegative_anion's_p_shell_by_ACBN0_in_eV": null}, "structure": {"cell": {"a": 7.964, "c": 4.509}, "sites": [["La", "2c", "1/3", "2/3", 0.25], ["Br", "6h", 0.3841, 0.086, 0.25]], "relaxed_in": "r²SCAN+rVV10", "starting_structure": "a measured one from the Crystallography Open Database"}, "notes_on_the_results": {"notes": ["Warning: ACBN0 is not settled, since Quantum ESPRESSO, which checks each of its gaps with the same U's, couldn't complete that here. So the values below may be far off, and don't count as results.", "Band gap: those U's give 3.84 eV. It is indirect, and the least direct one is 3.91 eV. In plain PBEsol, on the same structure, the gap is 2.95 eV."]}, "run_times": {"this_calculation": ["Octopus, PBEsol ACBN0 self-consistent DFT+U ground state with a second run without U (8 atoms, 16 k-points, 28×48×48 real-space grid): 6.5 min on 16 vCPUs (Intel Xeon)."]}}